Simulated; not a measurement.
{"formula": "La2CoZnTe", "space_group": "P4/mmm", "property": "magnetic ground state among collinear orders", "method": {"name": "r²SCAN+rVV10", "program": "dft", "known_error": "On metals of V to Ni other than oxides and halides in our tests, it told rightly whether a magnet has a net moment or is an antiferromagnet in 82 of 96, made strong magnets' net moments 14% too large on average, and gave moments to 13 of 22 that have no magnetic order. Its competing phases and elements may have used any of our builds. Put on one zero, their energies agreed within 0.13 meV per atom in nine of ten, but about one magnetic run in fifty ended in another state."}, "notes": ["The values leave out spin–orbit coupling."], "structure": {"cell": {"a": 5.192, "c": 4.641}, "sites": [["La", "2e", 0, 0.5, 0.5], ["Co", "1b", 0, 0, 0.5], ["Zn", "1a", 0, 0, 0], ["Te", "1c", 0.5, 0.5, 0]], "relaxed_in": "r²SCAN+rVV10", "starting_structure": "a calculated one from the Alexandria database"}, "values": {"magnetic_order": "none", "kind_of_order_is_decided_in_this_method": true, "net_moment_μB_per_formula_unit": 0.0}, "ground_state": {"method": "r²SCAN+rVV10", "program": "dft", "energy_above_hull_meV_per_atom": 119}, "notes_on_the_results": {"notes": ["No lower state came from starting with parallel or opposed spins."]}}